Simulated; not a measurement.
{"material": "amorphous SiO₂/largely crystalline HfO₂ with an oxide layer of 50% Tm and 50% Zr", "family": "dipole layers between amorphous silica and largely crystalline hafnia", "design": {"dopant": "Tm", "codopant": "Zr", "share": 50}, "added_cations_1e14_per_cm2": {"Tm": 3.63, "Zr": 3.63}, "method": "Learned potentials made this structure. NEP89 quenched the two films, and PET-MAD relaxed them, and then, with every mass set to 25 u, melted the middle of the stack at 5000 K, held it at 3200 K for 4.5 ps, cooled it to 1400 K in 9 ps and then to 100 K, and relaxed it. r²SCAN in our DFT code at 500 eV (PAW, Γ point, dipole correction) then relaxed it for up to 12 steps, towards 0.12 eV/Å. Atoms tagged 0 stayed where the potentials put them, and those tagged 2 moved as one body. The undoped stacks' and crystalline oxides' values were calculated beforehand in our DFT code, with the same PAW files. A threshold shift is the vacuum step of a blank, which is the same stack with a layer of HfO₂, less this stack's. The learned potential is poor for open 4f shells, so it melted Lu in place of Tm, and only the DFT relaxation tells the two apart. There Tm is trivalent, with its 4f electrons held in the core, so their levels are left out of the gap.", "check_against_measurements": "This method missed its check: for six elements, differences between mean shifts were 0.32 V off, where 0.25 was allowed and predicting no change gives 0.44. That supports a large change's direction, and not its size. The other quantities are unchecked. No measured shift was compared for Tm. No measured shift was compared for Zr.", "limits": "There is no silicon channel, gate metal or fixed charge, and the layer was put at the interface by hand. The potentials have no explicit long-range electrostatics. PET-MAD's energies favour large dipoles more than r²SCAN's do, so it probably exaggerates differences between layers. The slab's free faces can set its gap. The melt's height is fixed by an assumed volume for each oxide, which the added thickness mostly repeats.", "note": "This is one small glass. Its step scatters from glass to glass by 0.6 to 1.2 V, depending on the layer, so only the mean of many is a prediction. A state's shares are as our DFT code divides it among the atoms, and another division would give other shares.", "caution": "Some of these results are doubtful; see the notes after them.", "zero_of_the_shifts": "The blank only adds HfO₂ to HfO₂, which should shift nothing, yet its vacuum step lies 0.26 ± 0.05 V from that of the stack with no layer, for an unknown cause. So the zero of these shifts is unsure by about that much, and those from the blank were mostly more negative than the measured ones. This layer's mean shift is negative from the blank and positive from the stack with no layer, so the calculation doesn't show which way it moves a threshold.", "threshold_shift_of_all_cells_V": {"mean": -0.135, "standard_error": 0.071, "cells": 128, "mean_from_the_stack_with_no_layer": 0.13}, "r2SCAN": {"vacuum_step_hafnia_less_silica_eV": -2.283, "slab_gap_eV": 4.004, "highest_filled_state_shares": {"O": 0.94, "Si": 0.03, "Hf": 0.0, "Zr": 0.02, "Tm": 0.01}, "lowest_empty_state_shares": {"O": 0.42, "Si": 0.0, "Hf": 0.57, "Zr": 0.01, "Tm": 0.0}, "threshold_shift_V": 0.426, "largest_force_left_eV_per_angstrom": 0.101, "dopants": {"Tm": {"effective_coordination_number": 4.65, "oxygen_bond_angstrom": 2.167, "share_of_its_oxygens_on_Si": 0.56, "share_of_its_oxygens_on_Hf": 0.31}, "Zr": {"effective_coordination_number": 5.02, "oxygen_bond_angstrom": 2.097, "share_of_its_oxygens_on_Si": 0.58, "share_of_its_oxygens_on_Hf": 0.32}}, "Si_O_Si_bridges": 39, "oxygens_on_one_Si": 18, "O_O_bonds": 0}, "structure_from_the_learned_potentials": {"cell_angstrom": [10.5, 10.5, 29.0], "elements": "O O Si O Si O O O O O Si Si O O O O O O O Si O O Si O O O O O Si O O O O Si O Si O Si O O Si O O O Si O O O Si O Si Si Si Si Si O O O O O O O O O Si Si Si Si O Si O Si Hf O O O Hf Hf O O O O O O Hf Hf O O O O O O O O O O O O O O O Hf Hf O O Hf Hf O O Hf Hf O O O Hf O O Hf Hf Hf O Hf O O O O O Hf O O Hf Hf O Hf O O O O Hf Hf O O Hf Hf O O Zr O Zr Tm O O O O Tm O Zr O O Zr O Tm O O Tm O", "tags": "0001001101111000001110110011010100000101011001001011111111001111100000001122122121212221211112212222221121111222212211221121211222112111121211121111111111111111111111", "positions_angstrom": [[3.497, 2.172, 6.125], [4.709, 10.22, 8.452], [0.591, 2.062, 8.487], [7.531, 2.644, 9.039], [2.102, 1.363, 6.135], [1.678, 7.81, 5.027], [0.82, 2.055, 10.065], [0.973, 4.975, 14.228], [9.574, 1.588, 8.143], [8.397, 0.68, 10.478], [6.896, 4.0, 9.614], [8.369, 5.963, 11.557], [5.532, 3.61, 10.412], [1.025, 2.388, 5.47], [9.637, 4.157, 6.218], [4.038, 8.484, 5.679], [7.383, 0.137, 8.094], [5.687, 0.768, 6.285], [5.219, 8.364, 10.24], [4.501, 6.696, 15.12], [9.472, 6.595, 10.502], [10.448, 8.305, 8.76], [4.861, 2.183, 9.992], [7.883, 4.623, 10.752], [1.365, 6.654, 7.408], [8.922, 6.267, 7.839], [7.795, 8.182, 9.396], [2.564, 8.331, 9.565], [2.509, 8.99, 5.785], [7.107, 9.432, 11.759], [2.26, 10.498, 5.26], [3.372, 2.05, 10.53], [4.19, 7.248, 8.056], [8.236, 1.189, 8.962], [9.948, 6.637, 5.492], [6.011, 10.142, 7.426], [7.526, 5.428, 5.798], [4.125, 8.624, 9.075], [5.747, 3.474, 6.2], [0.81, 3.694, 16.841], [4.978, 2.168, 6.74], [2.819, 4.988, 18.257], [4.399, 3.587, 16.226], [4.911, 2.234, 8.383], [9.001, 5.64, 6.347], [7.026, 6.915, 11.554], [5.216, 6.1, 6.16], [1.629, 1.094, 7.684], [1.116, 3.595, 13.423], [0.963, 3.523, 7.847], [5.464, 2.397, 16.384], [9.162, 7.318, 9.078], [1.934, 2.183, 11.242], [9.848, 3.115, 16.544], [6.767, 8.226, 10.675], [4.824, 6.108, 16.635], [2.051, 2.783, 14.557], [4.103, 8.253, 15.378], [6.573, 4.87, 8.253], [2.074, 9.091, 7.338], [7.118, 1.401, 12.773], [5.748, 0.949, 10.584], [1.846, 9.519, 14.044], [10.234, 2.775, 13.323], [7.071, 0.582, 11.446], [6.244, 4.941, 6.646], [4.938, 7.596, 6.688], [1.471, 7.997, 8.333], [6.199, 8.6, 6.96], [1.042, 6.544, 5.809], [1.518, 5.007, 5.525], [0.704, 3.779, 6.245], [9.858, 9.054, 19.804], [9.14, 2.778, 17.993], [6.326, 6.539, 22.158], [9.826, 4.016, 21.968], [6.283, 3.824, 19.837], [8.076, 5.424, 22.45], [8.072, 9.303, 23.904], [8.039, 10.408, 20.319], [6.326, 4.014, 21.966], [9.579, 0.178, 13.688], [2.826, 6.538, 22.159], [6.692, 2.866, 15.452], [4.575, 5.424, 22.45], [1.074, 0.176, 22.436], [8.079, 6.864, 23.97], [7.998, 5.172, 20.275], [9.825, 1.295, 22.15], [2.865, 7.546, 18.301], [8.087, 7.916, 20.023], [0.85, 2.554, 19.661], [9.782, 5.267, 18.435], [4.573, 9.304, 23.907], [4.576, 6.863, 23.973], [1.083, 5.064, 20.259], [6.323, 9.267, 21.954], [4.574, 4.05, 23.919], [9.826, 6.541, 22.148], [4.574, 1.608, 23.964], [9.826, 9.27, 21.952], [6.326, 8.013, 23.54], [4.548, 6.417, 18.623], [4.641, 10.387, 20.331], [2.826, 9.264, 21.953], [8.147, 6.529, 18.514], [9.75, 3.82, 19.827], [1.704, 1.086, 12.377], [6.219, 7.762, 18.183], [1.074, 5.424, 22.448], [9.826, 8.012, 23.535], [1.076, 4.05, 23.92], [1.075, 1.607, 23.966], [4.644, 5.157, 20.241], [2.826, 8.013, 23.541], [2.825, 1.291, 22.148], [1.066, 7.829, 20.075], [4.519, 1.096, 18.702], [9.826, 2.757, 23.548], [6.325, 2.757, 23.546], [10.218, 8.099, 14.93], [1.272, 0.837, 18.292], [8.074, 4.05, 23.922], [6.154, 2.418, 18.003], [2.824, 4.014, 21.965], [2.843, 2.183, 18.251], [9.883, 7.752, 18.222], [4.574, 0.175, 22.434], [1.071, 6.863, 23.97], [6.325, 1.291, 22.152], [8.012, 1.158, 18.706], [2.668, 3.64, 19.762], [8.075, 1.608, 23.968], [2.833, 8.885, 19.899], [7.941, 2.583, 20.111], [6.482, 5.082, 18.199], [1.156, 10.357, 20.153], [1.074, 9.303, 23.906], [1.053, 6.408, 18.528], [8.075, 0.178, 22.435], [9.745, 0.139, 18.442], [1.251, 6.406, 16.453], [6.329, 8.978, 19.888], [2.825, 2.757, 23.544], [4.562, 2.64, 20.045], [9.938, 1.692, 15.799], [6.649, 5.047, 16.004], [6.374, 10.38, 18.35], [0.913, 0.797, 14.207], [5.705, 9.336, 16.408], [7.249, 9.514, 15.201], [3.023, 10.192, 18.374], [1.812, 3.66, 11.959], [4.863, 0.898, 16.469], [9.861, 6.016, 15.064], [8.025, 6.4, 16.44], [1.602, 8.531, 15.629], [8.891, 6.038, 13.076], [4.607, 7.846, 20.149], [2.455, 4.476, 15.878], [1.261, 10.332, 16.466], [8.456, 2.067, 14.174], [3.271, 5.845, 14.59], [5.944, 6.217, 14.51], [8.553, 8.91, 13.811], [8.87, 4.08, 15.65]]}, "structure_after_r2SCAN": {"cell_angstrom": [10.5, 10.5, 29.0], "elements": "O O Si O Si O O O O O Si Si O O O O O O O Si O O Si O O O O O Si O O O O Si O Si O Si O O Si O O O Si O O O Si O Si Si Si Si Si O O O O O O O O O Si Si Si Si O Si O Si Hf O O O Hf Hf O O O O O O Hf Hf O O O O O O O O O O O O O O O Hf Hf O O Hf Hf O O Hf Hf O O O Hf O O Hf Hf Hf O Hf O O O O O Hf O O Hf Hf O Hf O O O O Hf Hf O O Hf Hf O O Zr O Zr Tm O O O O Tm O Zr O O Zr O Tm O O Tm O", "tags": "0001001101111000001110110011010100000101011001001011111111001111100000001122122121212221211112212222221121111222212211221121211222112111121211121111111111111111111111", "positions_angstrom": [[3.497, 2.172, 6.125], [4.709, 10.22, 8.452], [0.591, 2.062, 8.487], [7.52, 2.634, 9.031], [2.102, 1.363, 6.135], [1.678, 7.81, 5.027], [0.815, 1.981, 10.06], [0.812, 4.557, 14.253], [9.574, 1.588, 8.143], [8.412, 0.676, 10.475], [6.859, 3.976, 9.595], [8.362, 5.915, 11.523], [5.512, 3.572, 10.416], [1.025, 2.388, 5.47], [9.637, 4.157, 6.218], [4.038, 8.484, 5.679], [7.383, 0.137, 8.094], [5.687, 0.768, 6.285], [5.209, 8.321, 10.23], [4.373, 6.218, 14.967], [9.468, 6.583, 10.5], [10.448, 8.305, 8.76], [4.862, 2.137, 9.98], [7.847, 4.61, 10.723], [1.365, 6.654, 7.408], [8.922, 6.267, 7.839], [7.784, 8.143, 9.378], [2.56, 8.333, 9.559], [2.509, 8.99, 5.785], [7.1, 9.405, 11.711], [2.26, 10.498, 5.26], [3.385, 1.928, 10.512], [4.19, 7.248, 8.056], [8.236, 1.189, 8.962], [9.948, 6.637, 5.492], [6.011, 10.142, 7.426], [7.526, 5.428, 5.798], [4.116, 8.624, 9.068], [5.747, 3.474, 6.2], [0.712, 3.369, 16.85], [4.978, 2.168, 6.74], [2.727, 4.492, 18.131], [4.369, 3.144, 16.13], [4.911, 2.234, 8.383], [9.001, 5.64, 6.347], [7.068, 6.94, 11.597], [5.216, 6.1, 6.16], [1.629, 1.094, 7.684], [1.05, 3.217, 13.428], [0.963, 3.523, 7.847], [5.37, 1.904, 16.292], [9.171, 7.312, 9.066], [1.948, 1.973, 11.218], [9.804, 2.7, 16.493], [6.756, 8.203, 10.645], [4.651, 5.643, 16.496], [1.987, 2.399, 14.557], [4.016, 7.785, 15.215], [6.573, 4.87, 8.253], [2.074, 9.091, 7.338], [7.055, 1.356, 12.736], [5.768, 0.904, 10.527], [1.778, 9.097, 13.84], [10.225, 2.325, 13.266], [7.069, 0.54, 11.406], [6.244, 4.941, 6.646], [4.938, 7.596, 6.688], [1.471, 7.997, 8.333], [6.199, 8.6, 6.96], [1.042, 6.544, 5.809], [1.518, 5.007, 5.525], [0.704, 3.779, 6.245], [9.704, 8.555, 19.665], [9.004, 2.304, 17.882], [6.172, 5.999, 22.025], [9.672, 3.476, 21.835], [6.131, 3.307, 19.709], [7.922, 4.884, 22.317], [7.918, 8.763, 23.771], [7.9, 9.9, 20.187], [6.172, 3.474, 21.833], [9.539, -0.23, 13.617], [2.672, 5.998, 22.026], [6.639, 2.356, 15.421], [4.421, 4.884, 22.317], [0.92, -0.364, 22.303], [7.925, 6.324, 23.837], [7.83, 4.654, 20.151], [9.671, 0.755, 22.017], [2.728, 7.036, 18.218], [7.926, 7.412, 19.911], [0.701, 2.046, 19.521], [9.614, 4.787, 18.34], [4.419, 8.764, 23.775], [4.422, 6.323, 23.84], [0.945, 4.546, 20.127], [6.169, 8.727, 21.821], [4.42, 3.51, 23.786], [9.672, 6.001, 22.015], [4.419, 1.068, 23.832], [9.672, 8.73, 21.819], [6.172, 7.473, 23.408], [4.407, 5.918, 18.511], [4.492, 9.875, 20.195], [2.672, 8.724, 21.821], [7.978, 6.021, 18.415], [9.604, 3.306, 19.701], [1.733, 0.785, 12.271], [6.07, 7.268, 18.052], [0.92, 4.884, 22.316], [9.672, 7.472, 23.402], [0.922, 3.51, 23.788], [0.921, 1.067, 23.834], [4.501, 4.641, 20.125], [2.672, 7.473, 23.408], [2.671, 0.751, 22.016], [0.903, 7.326, 19.95], [4.358, 0.589, 18.571], [9.672, 2.217, 23.415], [6.171, 2.216, 23.413], [10.159, 7.711, 14.852], [1.12, 0.333, 18.109], [7.92, 3.51, 23.789], [6.023, 1.911, 17.914], [2.67, 3.474, 21.832], [2.691, 1.685, 18.099], [9.71, 7.254, 18.101], [4.42, -0.365, 22.301], [0.917, 6.323, 23.837], [6.171, 0.751, 22.019], [7.878, 0.66, 18.59], [2.516, 3.126, 19.617], [7.921, 1.068, 23.836], [2.682, 8.381, 19.766], [7.799, 2.068, 20.001], [6.306, 4.584, 18.086], [1.003, 9.845, 20.006], [0.92, 8.762, 23.774], [0.891, 5.924, 18.41], [7.921, -0.362, 22.302], [9.599, -0.363, 18.295], [1.143, 6.009, 16.369], [6.179, 8.476, 19.752], [2.671, 2.217, 23.411], [4.4, 2.121, 19.911], [10.036, 1.26, 15.802], [6.465, 4.528, 15.895], [6.245, 9.883, 18.216], [0.899, 0.387, 14.06], [5.638, 8.848, 16.26], [7.193, 9.054, 15.058], [2.876, 9.692, 18.246], [1.812, 3.395, 12.02], [4.75, 0.415, 16.343], [9.736, 5.643, 15.085], [7.847, 5.885, 16.352], [1.562, 8.084, 15.421], [8.863, 5.95, 13.052], [4.473, 7.335, 20.033], [2.373, 4.077, 15.841], [1.228, 9.84, 16.303], [8.457, 1.626, 14.186], [3.12, 5.394, 14.457], [5.807, 5.687, 14.382], [8.518, 8.453, 13.635], [8.814, 3.587, 15.54]]}, "notes_on_the_results": {"known_limit": "Where our DFT code holds a lanthanide's 4f shell in the core, it uses pslibrary's PAW files with an added f projector. That projector was set by agreement with VASP, so a repeat in VASP isn't wholly independent. "}, "run_times": ["melt and quench of 2 cells with the learned potential PET-MAD, 64 runs (166 atoms): 2,627 to 6,850 s each on 4 vCPUs (AMD EPYC, Intel Xeon).", "r²SCAN relaxation in our DFT code, 128 runs (166 atoms): 137 to 1,995 s each on 16 vCPUs (AMD EPYC, Intel Xeon).", "HSE06 single point in our DFT code, 4 runs (166 atoms): 693 to 1,357 s each on 16 vCPUs (AMD EPYC, Intel Xeon)."]}